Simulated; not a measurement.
{"formula": "Cu2MgO4", "space_group": "I4_1/a", "property": "point defect", "of": {"defect": "Mg vacancy"}, "method": {"name": "HSE06 supercell at one k-point, with the atoms held where r²SCAN left them after a search in PBEsol, and corrected for its size", "program": "VASP 6.6.1, with our DFT code for the band gap and the permittivities, and pydefect 0.10.1 for the correction"}, "notes": ["Charges from +4 to −2 were calculated, in a supercell of 84 atoms whose images lie 9.7 Å apart. There, at one mean-value k-point, away from Γ, VASP relaxed 56 defect structures with PBEsol, and then, with r²SCAN, the best at each charge that the defect held. A relaxation stops, often at its first step in the second functional, once it is predicted to gain under 4 meV more in the first or 8 meV in the second, and that gain is counted. One that runs out of steps may have up to 50 meV left. The size correction (after Kumagai and Oba) uses a static permittivity of 11 to 24 by axis.", "At a charge of 0 or above, the vacancy's holes can bond the anions around it in many ways. So further starting structures brought those anions together, or moved one towards the empty site. The most promising new structures, if any, were also relaxed in r²SCAN, and count where it finds them clearly lower. A still lower one isn't ruled out.", "The remaining notes are on the crystal's structure and ground state.", "In our tests on oxides and fluorides of Cu or Ag that is beyond divalent, the gap in r²SCAN was typically 45 to 65% narrower than HSE06's, which may itself be too wide."], "caution": "Some of these results are doubtful; see the notes after them.", "structure": {"origin_choice": 2, "cell": {"a": 5.368, "c": 9.313}, "sites": [["Cu", "8c", 0, 0, 0], ["Mg", "4b", 0, 0.25, 0.625], ["O", "16f", 0.1569, 0.0468, 0.8272]], "relaxed_in": "r²SCAN", "starting_structure": "a calculated one from the Alexandria database"}, "values": {"host_band_gap_eV": 2.12, "stable_charges": null, "transition_levels": [{"charges": "+2/0", "above_valence_band_eV": null, "below_conduction_band_eV": null}, {"charges": "0/-1", "above_valence_band_eV": null, "below_conduction_band_eV": null}, {"charges": "-1/-2", "above_valence_band_eV": null, "below_conduction_band_eV": null}]}, "ground_state": {"method": "r²SCAN", "program": "our DFT code", "energy_above_hull_meV_per_atom": 12, "magnetic_order": "none"}, "notes_on_the_results": {"notes": ["VASP then ran HSE06 on seven of the defect's structures and on the perfect cell, with the atoms held. Those are the states that were stable in r²SCAN or might become so, and the hybrid hasn't tested any other charge. The valence-band top is the perfect cell's highest level, moved by r²SCAN's step from its k-point to the true top, and the gap of 2.1 eV is HSE06's by our DFT code.", "The study in r²SCAN has these doubts. A separate search, for the crystal's neutral vacancies, which our DFT code relaxed from a learned potential's guesses, found this defect lower, with a formation energy at the valence-band top of 3.68 eV at a charge of 0. So which charges are stable isn't settled, nor is any level or energy that this undercuts. With the Fermi level at the valence-band top, Cu on Mg's site and a distant vacancy of Cu together cost 3.9 eV less, so there this vacancy may turn into such a pair. The hybrid ran only on its structures, so a level beside a charge of +2, 0 and −1 isn't settled here either.", "As the Fermi level rises through the gap, the defect's charge seems to go from +2 to 0, then −1, then −2. (+2/0) isn't settled, and came out 0.83 eV above the valence-band top and 1.29 eV below the conduction-band bottom. It takes more than one electron at once (negative U), and there the charge +1 lies 0.16 eV higher. (0/−1) isn't settled, and came out 1.04 eV above the valence-band top and 1.08 eV below the conduction-band bottom. (−1/−2) isn't settled, and came out 1.20 eV above the valence-band top and 0.92 eV below the conduction-band bottom.", "Counting from the valence-band top, the study from r²SCAN's energies, in the same gap, has (+2/−1) at 0.86 eV; (−1/−2) at 1.55 eV. Not all of that study's levels are settled.", "At a charge of −2, its 8 nearest O (at first 2.19 to 2.33 Å away) move about 0.15 Å outwards. At a charge of −1, with one unpaired electron and 66% of the atoms' spin on one O, its 8 nearest O (at first 2.19 to 2.33 Å away) move about 0.15 Å outwards. At a charge of 0, its 8 nearest O (at first 2.19 to 2.33 Å away) move by up to 0.3 Å outwards and 0.5 Å inwards, and two O have formed a bond of 1.47 Å. At a charge of +2, its 8 nearest O (at first 2.19 to 2.33 Å away) move by up to 0.3 Å outwards and 0.4 Å inwards, and 4 atoms have between them formed 2 O–O bonds of 1.45 Å.", "At a charge of 0, HSE06 leaves a force of 1.4 eV/Å, net of any in the perfect cell, on an atom, so that state might gain up to some tenths of an eV by relaxing."], "on_the_method": {"known_error": "This sort of defect wasn't checked systematically, but donors' levels deeper than 0.1 eV were 0.3 eV from measured ones on average, and anion vacancies' 0.5 eV."}}, "run_times": {"this_property": ["Our DFT code, r²SCAN single point (14 atoms, 75 k-points): 3 s on 4 vCPUs (AMD EPYC).", "Our DFT code, HSE06 single point with band energies (14 atoms, 5×5×5 k-mesh, bands at 1 k-point): 47 s on 16 vCPUs (Intel Xeon).", "Our DFT code, r²SCAN single point with band energies (14 atoms, 128 k-points, bands at 4 k-points): 4 s on 4 vCPUs (AMD EPYC).", "Our DFT code, r²SCAN DFPT Γ-point phonons, permittivity and Born charges with their ground state (14 atoms, 6×6×6 k-mesh, further k-points of its own for the field's response): 47 s on 16 vCPUs (AMD EPYC).", "pydefect, finite-size charge corrections, 67 runs: 2 to 5 s each on 4 vCPUs, summing to 2.8 min.", "Its runs, timed or not, include those on the perfect crystal, and the semilocal search for the defect's structures."]}}